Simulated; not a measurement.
{"formula": "ZnTe", "crystal": "ZnTe", "space_group": "F-43m", "property": "how much a point defect lowers the lattice thermal conductivity", "of": {"defect": "Si on Zn's site", "site": "4a (0, 0, 0)", "charge": 0, "unpaired_electrons": 0, "guest's_distance_from_that_site_in_r²SCAN_Å": 1.78, "masses_amu": {"Si": 28.1, "Zn": 65.4}, "1e20_per_cm3_as_percent_of_the_atoms": 0.29}, "series": ["Defects on Zn's site in ZnTe, at a charge of 0, as scatterers of heat", "Si on Zn's site in ZnTe, at each charge, as a scatterer of heat", "Si on Zn's site in different crystals, at a charge of 0, as a scatterer of heat"], "method": {"programs": "VASP 6.6.1 for the forces, phono3py 4.13 for three-phonon scattering and the Boltzmann equation, FourPhonon 1.3 for four-phonon scattering, and our own scripts for the sum over the three lowest branches, isotope scattering (by Tamura's formula), relaxations, force constants and T-matrix", "steps": ["The defect's spin and starting structure were taken from a separate search of ours in VASP, among several structures. By that search's energies in r²SCAN+rVV10, set against HSE06's band edges, this is its stable charge for Fermi levels from 1.07 to 2.21 eV above the valence-band top, in a gap of 2.32 eV.", "It was relaxed in r²SCAN in supercells of 64 and 216 sites, and from r²SCAN's structure in HSE06 and in PBEsol in 64, each at that method's own lattice constants. Since one k-point can distort a defect in the small supercell, r²SCAN relaxed it there with 4 symmetric ones, and the force that one alone then leaves was taken out of the other two methods' relaxations. Its distances and stretching constants are given for the large supercell in r²SCAN, and for the small one in the other two.", "In each of those, force constants were calculated for the guest and its first neighbours, and for any far-moved or spin-bearing atoms and their neighbours, by moves of ±0.02 Å, with symmetry used for equivalent atoms. In r²SCAN's small supercell that was done for the nearest 20 atoms, out to about the second neighbours, and every method takes the outer ones' part from there. HSE06 and PBEsol take the change from the small supercell to the large one from r²SCAN. Further out, to about 12 Å, the change in the force constants comes from the defect's strain and the pure crystal's third-order constants.", "Each phonon's rate of scattering is the T-matrix's, which holds to all orders for one defect in an endless crystal (after Mingo and others, 2010). It's averaged over the defect's orientations, multiplied by the concentration, and added to the phonon's other rates. A rate that is given for a frequency is a weighted mean over the phonons within about 12% of it, each scaled to it as the fourth power (or within about 20% and as the square, for the pure crystal's). So near a sharp resonance it can be far from the rate at that very frequency. Mass and bonds interfere, so their separate parts don't add up to the whole. A resonance here is a frequency at which one scattering channel's phase shift rises through an odd multiple of π/2, where that channel scatters as strongly as it can. It may be sharp or very broad, and is counted only if the shift goes on by at least 0.1π before it falls back. The shifts are found with the crystal's spectrum smoothed over about 0.2% of its highest frequency, so a resonance that needs a sharper feature of that spectrum, such as a flat band's edge, isn't counted. In 200 tests on coarser grids of frequencies and wavevectors, 96% gave the same result within 3%. In the others the lowest resonance moved by up to 60%, or was found on only one grid.", "The pure crystal was relaxed in each method, at 0 K and with no thermal expansion. HSE06's was relaxed in r²SCAN with the hybrid's change in the forces and stress added, as found in a supercell of 64 atoms.", "Its harmonic force constants come from moving each atom by ±0.02 Å, in r²SCAN in a supercell of 216 atoms. HSE06's and PBEsol's are those, plus the method's own difference from r²SCAN in 64 atoms. Each supercell has one k-point, away from Γ, and a cutoff of 420 eV. The dipoles' long-range part has VASP's Born charges in PBEsol, and the electronic permittivity in r²SCAN from our DFT code. It's multiplied by 1.06 in HSE06 and 0.84 in PBEsol, as fitted to their distant force constants.", "Its third- and fourth-order constants were fitted to the forces in small, randomly shaken supercells, in r²SCAN and in PBEsol. HSE06 has no fit of its own. It takes r²SCAN's, with the third order multiplied by 0.99, the ratio of the two methods' cubic forces in one shaken supercell.", "The conductivity is the lattice's alone, with three-phonon, four-phonon and natural isotope scattering, and is a mean over directions unless one is named. Relaxation times were summed over a mesh of 29,791 wavevectors, except in the three lowest branches, which our own script summed over 6,000 distinct ones that crowd towards Γ. There the three- and four-phonon rates are interpolated, with the three-phonon ones near Γ calculated on meshes two and four times as fine. For longer waves than were calculated, both are taken to fall as the square of the frequency. What the full solution of the Boltzmann equation adds to the relaxation times' result was taken from a mesh of 9,261 wavevectors, and the tunnelling between branches was added."], "known_error": "This method missed our pass mark against measurements at 300 K. For 11 impurities that give few free carriers, r²SCAN's added thermal resistivity is typically off by a factor of 1.6, either way, where the mark was 1.5. The worst three are off by 2.5 to 3, and the conductivity itself typically by 22%. Of 21 pairs of their samples that differ clearly, 15 are in the right order. A twelfth impurity gave no result. The change in the force constants is cut off beyond the nearest atoms, in every method alike. Against r²SCAN's own forces for a frozen sound wave, on ten dopants, that put the bonds' part of the scattering off by about 10% in the middle of the acoustic band, and by a typical factor of 1.5 (2.7 at worst) at the lowest frequencies tested, either way. Against published calculations of 12 defects, r²SCAN's added resistivity is within 40% for nine. For three shallow dopants it's about two to four times smaller than theirs, which we haven't explained."}, "results": {"r²SCAN": {"mean_conductivity_at_300_K_W_per_m_K": {"pure": 18.3, "1e17 per cm³": 18.2, "1e18 per cm³": 18.1, "1e19 per cm³": 16.5, "1e20 per cm³": 10.3, "1e21 per cm³": 3.96}, "defects_per_cm3_that_lower_it_by": {"a tenth": 1.1e+19, "half": 1.4e+20}, "with_1e20_defects_per_cm3": {"fall_at_300_K_percent": 44, "added_thermal_resistivity_at_300_K_m_K_per_kW": 43, "conductivity_at_300_K_with_part_of_the_scattering_W_per_m_K": {"the change of mass alone": 17.4, "the change of the bonds alone": 10.4}, "other_conductivities_W_per_m_K": {"at 200 K": {"pure": 29.7, "with_defects": 13.8}, "at 400 K": {"pure": 12.8, "with_defects": 8.16}, "at 600 K": {"pure": 7.64, "with_defects": 5.66}, "with boundaries that limit free paths to 20 nm, at 300 K": {"pure": 3.06, "with_defects": 2.27}, "with boundaries that limit free paths to 100 nm, at 300 K": {"pure": 6.65, "with_defects": 4.11}, "with boundaries that limit free paths to 1000 nm, at 300 K": {"pure": 13.0, "with_defects": 7.36}}, "below_which_half_of_the_heat_is_carried_by_relaxation_times_at_300_K": {"frequency_THz": {"pure": 1.0}, "free_path_nm": {"pure": 380}}, "mean_scattering_rates_of_phonons_at_300_K_per_ns": {"0.5 THz": {"by_the_defects": 0.2, "by_their_mass_alone": 0.0077, "by_their_bonds_alone": 0.19, "in_the_pure_crystal": 3.7}, "1 THz": {"by_the_defects": 6.7, "by_their_mass_alone": 0.19, "by_their_bonds_alone": 6.7, "in_the_pure_crystal": 6.8}, "1.5 THz": {"by_the_defects": 54, "by_their_mass_alone": 2.4, "by_their_bonds_alone": 55, "in_the_pure_crystal": 49}, "2 THz": {"by_the_defects": 60, "by_their_mass_alone": 9.7, "by_their_bonds_alone": 58, "in_the_pure_crystal": 67}}}, "lowest_resonance": {"frequency_THz": 2.5}, "the_guest's_neighbours": [{"to": "3 Te", "distance_Å": 2.68, "stretching_constant_eV_per_Å2": 3.8}, {"to": "3 Zn", "distance_Å": 3.11, "stretching_constant_eV_per_Å2": 0.6}, {"to": "1 Te", "distance_Å": 4.25, "stretching_constant_eV_per_Å2": 0.1}], "Zn's_neighbours_in_the_pure_crystal": [{"to": "4 Te", "distance_Å": 2.65, "stretching_constant_eV_per_Å2": 3.4}], "principal_stiffnesses_against_moving_that_atom_alone_eV_per_Å2": {"Si": [3.9, 6.3, 6.3], "Zn in the pure crystal": [5.2, 5.2, 5.2]}}, "HSE06": {"mean_conductivity_at_300_K_W_per_m_K": {"pure": 17.5, "1e17 per cm³": 17.5, "1e18 per cm³": 17.3, "1e19 per cm³": 15.8, "1e20 per cm³": 9.82, "1e21 per cm³": 3.77}, "defects_per_cm3_that_lower_it_by": {"a tenth": 1e+19, "half": 1.4e+20}, "with_1e20_defects_per_cm3": {"fall_at_300_K_percent": 44, "added_thermal_resistivity_at_300_K_m_K_per_kW": 45, "conductivity_at_300_K_with_part_of_the_scattering_W_per_m_K": {"the change of mass alone": 16.7, "the change of the bonds alone": 9.88}, "other_conductivities_W_per_m_K": {"at 200 K": {"pure": 28.4, "with_defects": 13.2}, "at 400 K": {"pure": 12.2, "with_defects": 7.77}, "at 600 K": {"pure": 7.27, "with_defects": 5.38}, "with boundaries that limit free paths to 20 nm, at 300 K": {"pure": 2.95, "with_defects": 2.19}, "with boundaries that limit free paths to 100 nm, at 300 K": {"pure": 6.41, "with_defects": 3.96}, "with boundaries that limit free paths to 1000 nm, at 300 K": {"pure": 12.5, "with_defects": 7.13}}, "below_which_half_of_the_heat_is_carried_by_relaxation_times_at_300_K": {"frequency_THz": {"pure": 1.0}, "free_path_nm": {"pure": 390}}, "mean_scattering_rates_of_phonons_at_300_K_per_ns": {"0.5 THz": {"by_the_defects": 0.2, "by_their_mass_alone": 0.008, "by_their_bonds_alone": 0.19, "in_the_pure_crystal": 3.7}, "1 THz": {"by_the_defects": 6.5, "by_their_mass_alone": 0.19, "by_their_bonds_alone": 6.6, "in_the_pure_crystal": 6.9}, "1.5 THz": {"by_the_defects": 53, "by_their_mass_alone": 2.4, "by_their_bonds_alone": 53, "in_the_pure_crystal": 51}, "2 THz": {"by_the_defects": 65, "by_their_mass_alone": 10, "by_their_bonds_alone": 60, "in_the_pure_crystal": 69}}}, "lowest_resonance": {"frequency_THz": 2.5}, "the_guest's_neighbours": [{"to": "3 Te", "distance_Å": 2.67, "stretching_constant_eV_per_Å2": 3.9}, {"to": "3 Zn", "distance_Å": 3.12, "stretching_constant_eV_per_Å2": 0.8}, {"to": "1 Te", "distance_Å": 4.27, "stretching_constant_eV_per_Å2": 0.1}], "Zn's_neighbours_in_the_pure_crystal": [{"to": "4 Te", "distance_Å": 2.66, "stretching_constant_eV_per_Å2": 3.4}], "principal_stiffnesses_against_moving_that_atom_alone_eV_per_Å2": {"Si": [4.1, 6.7, 6.7], "Zn in the pure crystal": [5.2, 5.2, 5.2]}}, "PBEsol": {"mean_conductivity_at_300_K_W_per_m_K": {"pure": 21.6, "1e17 per cm³": 21.6, "1e18 per cm³": 21.3, "1e19 per cm³": 18.7, "1e20 per cm³": 10.5, "1e21 per cm³": 3.97}, "defects_per_cm3_that_lower_it_by": {"a tenth": 7e+18, "half": 9.2e+19}, "with_1e20_defects_per_cm3": {"fall_at_300_K_percent": 52, "added_thermal_resistivity_at_300_K_m_K_per_kW": 49, "conductivity_at_300_K_with_part_of_the_scattering_W_per_m_K": {"the change of mass alone": 20.7, "the change of the bonds alone": 10.6}, "other_conductivities_W_per_m_K": {"at 200 K": {"pure": 36.4, "with_defects": 14.0}, "at 400 K": {"pure": 14.7, "with_defects": 8.37}, "at 600 K": {"pure": 8.43, "with_defects": 5.82}, "with boundaries that limit free paths to 20 nm, at 300 K": {"pure": 2.9, "with_defects": 2.15}, "with boundaries that limit free paths to 100 nm, at 300 K": {"pure": 6.35, "with_defects": 3.9}, "with boundaries that limit free paths to 1000 nm, at 300 K": {"pure": 13.5, "with_defects": 7.23}}, "below_which_half_of_the_heat_is_carried_by_relaxation_times_at_300_K": {"frequency_THz": {"pure": 0.91}, "free_path_nm": {"pure": 560}}, "mean_scattering_rates_of_phonons_at_300_K_per_ns": {"0.5 THz": {"by_the_defects": 0.21, "by_their_mass_alone": 0.0085, "by_their_bonds_alone": 0.21, "in_the_pure_crystal": 3.5}, "1 THz": {"by_the_defects": 8.8, "by_their_mass_alone": 0.22, "by_their_bonds_alone": 8.9, "in_the_pure_crystal": 6.1}, "1.5 THz": {"by_the_defects": 57, "by_their_mass_alone": 3.2, "by_their_bonds_alone": 58, "in_the_pure_crystal": 62}, "2 THz": {"by_the_defects": 67, "by_their_mass_alone": 8.4, "by_their_bonds_alone": 65, "in_the_pure_crystal": 83}}}, "lowest_resonance": {"frequency_THz": 2.3}, "the_guest's_neighbours": [{"to": "3 Te", "distance_Å": 2.69, "stretching_constant_eV_per_Å2": 3.7}, {"to": "3 Zn", "distance_Å": 3.04, "stretching_constant_eV_per_Å2": 0.7}, {"to": "1 Te", "distance_Å": 4.23, "stretching_constant_eV_per_Å2": 0.1}], "Zn's_neighbours_in_the_pure_crystal": [{"to": "4 Te", "distance_Å": 2.63, "stretching_constant_eV_per_Å2": 3.7}], "principal_stiffnesses_against_moving_that_atom_alone_eV_per_Å2": {"Si": [3.6, 6.0, 6.0], "Zn in the pure crystal": [5.5, 5.5, 5.5]}}}, "agreement": "At 300 K, 1e20 of these defects per cm³ lower the mean conductivity by 44% in r²SCAN, 44% in HSE06 and 52% in PBEsol. So the methods agree closely on the added resistivity, whose largest value is 1.16 times the smallest. Beside that of the Zn that it replaces, the guest's mean stiffness is 5% higher in r²SCAN, 12% higher in HSE06 and 4% lower in PBEsol, so they disagree on that change's sign. In every method the change of the bonds alone scatters more than that of mass. The lowest resonance is at 2.5 THz in r²SCAN, 2.5 THz in HSE06 and 2.3 THz in PBEsol.", "structure": {"host": {"cell_in_Å": {"r²SCAN": {"a": 6.114}, "HSE06": {"a": 6.138}, "PBEsol": {"a": 6.071}}, "sites_in_r²SCAN": [["Zn", "4a", 0.0, 0.0, 0.0], ["Te", "4c", 0.25, 0.25, 0.25]], "starting_structure": "a measured one from the Crystallography Open Database"}, "the_guest's_place_in_r²SCAN_as_fractions_of_the_cell": [0.168, 0.168, 0.831], "nearby_atoms_in_r²SCAN_in_Å_from_the_guest_with_x_along_a_and_y_in_the_plane_of_a_and_b": [["Si", 0.0, 0.0, 0.0], ["Te", 0.5, 0.5, 2.59], ["Te", -2.59, 0.5, -0.5], ["Te", 0.5, -2.59, -0.5], ["Zn", 2.06, 2.06, 1.08], ["Zn", -1.08, 2.06, -2.06], ["Zn", 2.06, -1.08, -2.06], ["Te", 0.5, 3.56, -0.49], ["Te", 3.56, 0.5, -0.5], ["Te", 0.5, 0.5, -3.56], ["Te", -2.45, -2.45, 2.45], ["Zn", -4.12, -1.09, -2.04], ["Zn", 2.04, -1.09, 4.12], ["Zn", 2.04, -4.12, 1.09], ["Zn", -1.09, -4.12, -2.04], ["Zn", -4.11, 2.04, 1.09], ["Zn", -1.09, 2.03, 4.12]]}, "notes": {"on all the methods": ["These values are for this defect alone, spread at random, with no clusters or precipitates. The higher concentrations may be far more than the crystal can dissolve.", "In r²SCAN the guest has moved 1.8 Å off the site of the Zn that it replaces, so it isn't a plain substitution, and is more like an interstitial beside a vacancy.", "Spin–orbit coupling is left out.", "In r²SCAN, the added resistivity at 1e20 per cm³ changes by 0.94% without the finest mesh of wavevectors, by relaxation times, and by 3.2% if the second neighbours' own force constants come from the strain alone.", "The pure crystal's own force constants and scattering rates were calculated once beforehand, in 942 core-hours, which the runs below leave out."]}, "run_times": ["r²SCAN relaxation in VASP, 4 runs (64 to 216 atoms): 443 to 5,851 s each on 32 vCPUs (Intel Xeon).", "r²SCAN relaxation in VASP (64 atoms): 293 s on 16 vCPUs (Intel Xeon).", "r²SCAN force constants in VASP, 4 runs (64 atoms): 1,438 to 2,354 s each on 16 vCPUs (AMD EPYC, Intel Xeon).", "the change in the force constants, and the supercell's stability, 8 runs: 1 to 2 s each on 4 vCPUs (AMD EPYC, Intel Xeon).", "r²SCAN force constants in VASP, 4 runs (216 atoms): 7,837 to 12,180 s each on 32 vCPUs (Intel Xeon).", "the T-matrix, and the Boltzmann equation in phono3py, 3 runs: 286 to 382 s each on 16 vCPUs (AMD EPYC).", "the scattering's phase shifts, for any resonances, 3 runs: 71 to 98 s each on 16 vCPUs (AMD EPYC).", "HSE06 relaxation in VASP (64 atoms): 1,356 s on 32 vCPUs (Intel Xeon).", "HSE06 force constants in VASP, 4 runs (64 atoms): 1,725 to 2,808 s each on 32 vCPUs (AMD EPYC, Intel Xeon).", "PBEsol relaxation in VASP (64 atoms): 394 s on 16 vCPUs (Intel Xeon).", "PBEsol force constants in VASP (64 atoms): 1,245 s on 16 vCPUs (Intel Xeon)."]}